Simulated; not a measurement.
{"formula": "LaYCuAg", "space_group": "P4mm", "property": "Bader charges", "method": {"name": "r²SCAN, with Bader's analysis of the density", "program": "our DFT code", "known_error": "In our tests on over 100 crystals, our DFT code's and VASP's mean charges of an element differed by 0.01 e in the median, and by about 0.3 e at most, in perchlorates, where our DFT code's match a calculation with all the electrons."}, "notes": ["A Bader charge is not an oxidation state: in a salt it's usually smaller, and in an alloy it also counts how the atoms share the space.", "Our own script averages the atoms' charges, and gives any maximum of the density on a bond between two like atoms of a non-metal or metalloid to those atoms.", "Electrons between the atoms, as in an electride, count as an atom's unless the density has a maximum there."], "structure": {"cell": {"a": 3.599, "c": 7.407}, "sites": [["La", "1a", 0, 0, 0], ["Y", "1a", 0, 0, 0.4712], ["Cu", "1b", 0.5, 0.5, 0.2634], ["Ag", "1b", 0.5, 0.5, 0.708]], "relaxed_in": "r²SCAN", "starting_structure": "a calculated one from the Alexandria database"}, "values": {"mean_charges_e": {"La": 1.2, "Y": 1.56, "Cu": -1.41, "Ag": -1.35}, "mean_basin_volumes_Å3": {"La": 24.8, "Y": 16.8, "Cu": 25.1, "Ag": 29.3}}, "ground_state": {"method": "r²SCAN", "program": "our DFT code", "energy_above_hull_meV_per_atom": 30, "magnetic_order": "none"}, "run_times": {"this_property": ["Our DFT code, r²SCAN single point with Bader charges (4 atoms, 2,250 k-points): 40 s on 4 vCPUs (AMD EPYC)."]}}